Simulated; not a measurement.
{"formula": "Ba3Zn2Sn2", "space_group": "C2/m", "property": "Bader charges", "method": {"name": "r²SCAN, with Bader's analysis of the density", "program": "our DFT code", "known_error": "In our tests on over 100 crystals, our DFT code's and VASP's mean charges of an element differed by 0.01 e in the median, and by about 0.3 e at most, in perchlorates, where our DFT code's match a calculation with all the electrons."}, "notes": ["Sites are numbered by element in the order of the structure's list, and are given only where an element's atoms differ by 0.05 e or more.", "A Bader charge is not an oxidation state: in a salt it's usually smaller, and in an alloy it also counts how the atoms share the space.", "Our own script averages the atoms' charges, and gives any maximum of the density on a bond between two like atoms of a non-metal or metalloid to those atoms.", "Electrons between the atoms, as in an electride, count as an atom's unless the density has a maximum there.", "The values leave out spin–orbit coupling."], "structure": {"cell": {"a": 12.63, "b": 5.093, "c": 8.254, "beta": 112.2}, "sites": [["Ba", "2a", 0, 0, 0], ["Ba", "4i", 0.1758, 0, 0.6372], ["Zn", "4i", 0.3007, 0, 0.0694], ["Sn", "4i", 0.4786, 0, 0.6679]], "relaxed_in": "r²SCAN", "starting_structure": "a calculated one from the Alexandria database"}, "values": {"mean_charges_e": {"Ba": 1.19, "Zn": -0.51, "Sn": -1.28}, "charges_of_unlike_sites_e": {"Ba1": 1.26, "Ba2": 1.16}, "mean_basin_volumes_Å3": {"Ba": 31.6, "Zn": 29.0, "Sn": 46.5}}, "ground_state": {"method": "r²SCAN", "program": "our DFT code", "energy_above_hull_meV_per_atom": 90, "magnetic_order": "none"}, "run_times": {"this_property": ["Our DFT code, r²SCAN single point with Bader charges (7 atoms, 400 k-points): 13 s on 16 vCPUs (AMD EPYC)."]}}